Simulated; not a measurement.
{"formula": "Ca4La2Bi3O2", "space_group": "I4/mmm", "property": "plasma frequency and Fermi velocity", "method": {"name": "r²SCAN+rVV10", "program": "The DFT code and BoltzTraP2 26.3.1", "known_error": "In our tests on 28 metals, its plasma frequencies missed the measured ones by 13% in the median and were mostly too high, most of all in the magnets Fe and FeSn, at 1.7 and 2.6 times the measured."}, "notes": ["BoltzTraP2 interpolated the bands from 198 irreducible k-points. The sums over the Fermi surface are at 300 K, without spin–orbit coupling. The plasma frequency is Drude's, unscreened. All electrons are taken to have one mean free path λ, which isn't calculated. Correlations that make electrons heavier are left out."], "caution": "Some of these results are doubtful; see the notes after them.", "structure": {"cell": {"a": 4.76, "c": 25.941}, "sites": [["Ca", "8g", 0, 0.5, 0.0822], ["La", "4e", 0, 0, 0.3089], ["Bi", "2a", 0, 0, 0], ["Bi", "4e", 0, 0, 0.1761], ["O", "4e", 0, 0, 0.3995]], "relaxed_in": "r²SCAN+rVV10", "starting_structure": "a calculated one from the Alexandria database"}, "values": {"plasma_frequency_eV": 2.17, "rms_fermi_velocity_1e5_m_per_s": 4.21, "resistivity_times_mean_free_path_1e-16_ohm_m2": 46.4, "lowest_plasma_frequency_eV": 0.13, "highest_plasma_frequency_eV": 2.66, "resistivity_times_mean_free_path_along_best_axis_1e-16_ohm_m2": 31.0, "resistivity_times_mean_free_path_along_worst_axis_1e-16_ohm_m2": null}, "ground_state": {"method": "r²SCAN+rVV10", "program": "dft", "energy_above_hull_meV_per_atom": 30, "magnetic_order": "none"}, "notes_on_the_results": {"notes": ["The plasma frequency is 2.66 eV in the ab plane and 0.13 along c, with a root mean square of 2.17. On their own k-mesh, these sums have 0.27 states per eV and atom at the Fermi level.", "The resistivity times λ is 31.0 × 10⁻¹⁶ Ω m² in the ab plane and 11000 along c, with a harmonic mean of 46.4. A product of over 999 isn't given as a value, since it is only rough, and the k-mesh's noise can make it far too low.", "A plasma frequency under 0.2 eV may be mostly the k-mesh's noise."]}, "run_times": {"this_property": ["r²SCAN+rVV10 single point with band energies, 5 runs (11 atoms, 144 k-points): from 9 s (bands at 35 k-points) to 37 s (bands at 320 k-points) on 16 vCPUs (AMD EPYC), summing to 1.8 min.", "BoltzTraP2, band interpolation and Boltzmann transport, 3 runs (11 atoms, 3 bands): from 2 s (87 irreducible k-points) to 3 s (198 irreducible k-points) on 4 vCPUs (AMD EPYC), summing to 8 s.", "Together these used 30 vCPU-minutes."]}}